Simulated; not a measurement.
{"series": "MoO2Cl2* + SiCl3* → MoO2Cl* + SiCl4*, on the clean faces of conductors", "what_changes": "the face", "about": "These values are gathered from the members' own records, and the series may have further members that aren't given here. A pair of members is compared in the methods that have both. The methods disagree on it if two put it in opposite orders, each by more than any stated margin, and it's otherwise too close to tell if one is within that margin. Signs are counted likewise. A percentage is null where the mean size is within the margin. Agreement between methods doesn't show that they're right.", "quantities": [{"quantity": "the reaction's energy, in eV", "methods_and_checks": ["Plane-wave PAW DFT. rev-vdW-DF2 made the structures and vibrations, from starts that learned potentials proposed, and r²SCAN+rVV10, optB88-vdW and RPBE are single points on those structures. optB88-vdW is close kin to rev-vdW-DF2, so their agreement shows little, and RPBE has no dispersion, so it binds large fragments too weakly. A star marks what is adsorbed. Each fragment is alone in its cell on a clean face, where a film that grows is crowded and rough. Energies are electronic, with no zero-point energy unless they say so. Against 9 binding energies of H, O and small molecules on Ru, Rh and Ir, derived from measurements, the mean absolute error was 0.33 eV (29% of the mean size) in rev-vdW-DF2, 0.49 (43%) in r²SCAN+rVV10, 0.33 (29%) in optB88-vdW and 0.29 (25%) in RPBE. In rev-vdW-DF2, all of them were too strong. RPBE's error is mostly that of NH₃ and two alkanes, which it binds too weakly or not at all. In rev-vdW-DF2, 7 differences between them of over 0.2 eV (0.61 on average) were 25% off, and 100% had the right sign. So rev-vdW-DF2 missed our pass mark (0.2 eV and 25%, with differences under 50% off and 85% right in sign). Trends between faces are barely tested. No measured case had a halogen, a precursor or a large ligand, or was on Mo or a compound. In all 26 whole reactions that were checked against tabulated enthalpies (of metal halides, carbonyls and RuO₄), all four methods put the way from the gaseous precursor to the film too far uphill, by a mean 1.6 to 1.9 eV a molecule (47% to 57% of the mean size). Their spread doesn't show this error, and how it's shared among the steps is unknown."], "members": [{"member": "Mo₃Si(110)", "note": "SiCl4* is taken as it lands from the gas, with no full bond from its Si to the slab. A form with one may be much lower, and may be the one in which it lands on another face.", "rev-vdW-DF2": 1.08, "r²SCAN+rVV10": 0.89, "optB88-vdW": 1.02, "RPBE": 0.19}, {"member": "Mo₅Si₃(110)", "note": "SiCl4* is taken as it lands from the gas, with no full bond from its Si to the slab. A form with one may be much lower, and may be the one in which it lands on another face.", "r²SCAN+rVV10": 0.8, "optB88-vdW": 0.73, "RPBE": 0.02}, {"member": "hexagonal MoSi₂(10-11)", "note": "SiCl4* is taken as it lands from the gas, with no full bond from its Si to the slab. A form with one may be much lower, and may be the one in which it lands on another face.", "rev-vdW-DF2": 0.31, "r²SCAN+rVV10": 0.34, "optB88-vdW": 0.26, "RPBE": -0.16}, {"member": "tetragonal MoSi₂(110)", "rev-vdW-DF2": 0.53, "r²SCAN+rVV10": 0.62, "optB88-vdW": 0.53, "RPBE": 0.43}, {"member": "tetragonal MoSi₂(112)", "note": "SiCl4* is taken as it lands from the gas, with no full bond from its Si to the slab. A form with one may be much lower, and may be the one in which it lands on another face. MoO2Cl* moves distant atoms of the slab by up to 0.41 Å, so its energy may include a change of the face itself.", "rev-vdW-DF2": 0.4, "r²SCAN+rVV10": 0.26, "optB88-vdW": 0.47, "RPBE": 0.01}]}, {"quantity": "the barrier, as the rise from the reactants to the highest of them, the top and the products, in eV", "methods_and_checks": ["Plane-wave PAW DFT. rev-vdW-DF2 made the structures and vibrations, from starts that learned potentials proposed, and r²SCAN+rVV10, optB88-vdW and RPBE are single points on those structures. optB88-vdW is close kin to rev-vdW-DF2, so their agreement shows little, and RPBE has no dispersion, so it binds large fragments too weakly. A star marks what is adsorbed. Each fragment is alone in its cell on a clean face, where a film that grows is crowded and rough. Energies are electronic, with no zero-point energy unless they say so. Against 15 barriers of small molecules on Ru, Rh, Ir and NiAl, derived from measurements (three are those of functionals that match molecular beams, one of them RPBE), the mean absolute error was 0.41 eV (46% of the mean size) in rev-vdW-DF2, 0.50 (55%) in r²SCAN+rVV10, 0.35 (39%) in optB88-vdW and 0.16 (18%) in RPBE. On average rev-vdW-DF2 put the 7 from the gas 0.56 eV (77%) too low, the 5 splittings on the surface 0.29 eV (31%) too low and the 3 recombinations 0.28 eV (22%) too high. In rev-vdW-DF2, 29 differences between them of over 0.2 eV (0.87 on average) were 58% off, and 86% had the right sign. So rev-vdW-DF2 missed our pass mark (0.2 eV and 25%, with differences under 50% off and 85% right in sign). RPBE met it. Trends between faces are barely tested. No measured case had a halogen, a precursor or a large ligand, or was on Mo or a silicide. In all 26 whole reactions that were checked against tabulated enthalpies (of metal halides, carbonyls and RuO₄), all four methods put the way from the gaseous precursor to the film too far uphill, by a mean 1.6 to 1.9 eV a molecule (47% to 57% of the mean size). Their spread doesn't show this error, and how it's shared among the steps is unknown."], "members": [{"member": "Mo₃Si(110)", "note": "SiCl4* is taken as it lands from the gas, with no full bond from its Si to the slab. A form with one may be much lower, and may be the one in which it lands on another face.", "rev-vdW-DF2": 1.45, "r²SCAN+rVV10": 1.55, "optB88-vdW": 1.39, "RPBE": 1.14}, {"member": "Mo₅Si₃(110)", "note": "SiCl4* is taken as it lands from the gas, with no full bond from its Si to the slab. A form with one may be much lower, and may be the one in which it lands on another face.", "rev-vdW-DF2": 1.09, "r²SCAN+rVV10": 1.1, "optB88-vdW": 1.04, "RPBE": 1.34}, {"member": "hexagonal MoSi₂(10-11)", "note": "On the lowest proposed path DFT couldn't converge this step's saddle, so the barrier is only an estimate, which may be too high or too low. Further bonds part past its top. SiCl4* is taken as it lands from the gas, with no full bond from its Si to the slab. A form with one may be much lower, and may be the one in which it lands on another face. The top moves an atom of the slab by 0.82 Å, so it doesn't simply lie on the face as that was cut. ", "r²SCAN+rVV10": 0.99, "optB88-vdW": 0.72, "RPBE": 1.13}, {"member": "tetragonal MoSi₂(110)", "rev-vdW-DF2": 0.78, "r²SCAN+rVV10": 0.86, "optB88-vdW": 0.73, "RPBE": 0.67}, {"member": "tetragonal MoSi₂(112)", "note": "Further bonds part past its top. SiCl4* is taken as it lands from the gas, with no full bond from its Si to the slab. A form with one may be much lower, and may be the one in which it lands on another face. MoO2Cl* moves distant atoms of the slab by up to 0.41 Å, so its energy may include a change of the face itself.", "r²SCAN+rVV10": 1.51, "optB88-vdW": 1.6, "RPBE": 2.06}]}]}